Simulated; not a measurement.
{"formula": "Na3AsSe3", "space_group": "P2_13", "property": "relaxed structure and formation energy", "method": {"name": "r²SCAN+rVV10", "program": "dft", "known_error": "On compounds with a large volume per atom in our tests, it missed measured formation enthalpies by 0.06 eV per atom and volumes by 1.7% on average. Its competing phases and elements may have used any of our builds. Put on one zero, their energies agreed within 0.13 meV per atom in nine of ten, but about one magnetic run in fifty ended in another state."}, "notes": ["A learned potential took the relaxation's first steps, and DFT finished it. No distortion of lower symmetry was looked for, except any that an order of spins or orbitals brings, so the crystal may be unstable against one.", "The hull is built from a list of measured and predicted phases of these elements, in the same method. Most of those were relaxed by a learned potential and then loosely by DFT, which in a few left the potential's cell as it was.", "A label such as Na1 counts that element's sites, in the structure's order.", "The formation energy is relative to bcc Na, grey As and trigonal Se.", "Our list of phases has no other structure of this formula, so none was compared.", "The gap in r²SCAN+rVV10 is typically 20 to 30% too narrow, by our tests."], "structure": {"cell": {"a": 8.814}, "sites": [["Na", "4a", 0.0829, 0.0829, 0.0829], ["Na", "4a", 0.3142, 0.3142, 0.3142], ["Na", "4a", 0.8231, 0.8231, 0.8231], ["As", "4a", 0.5294, 0.5294, 0.5294], ["Se", "12b", -0.0006, 0.2294, 0.3884]], "relaxed_in": "r²SCAN+rVV10", "before_relaxation": {"source": "a calculated one from the Materials Project", "space_group": "P2_13", "cell": {"a": 8.885}, "sites": [["Na", "4a", 0.0849, 0.0849, 0.0849], ["Na", "4a", 0.3145, 0.3145, 0.3145], ["Na", "4a", 0.8217, 0.8217, 0.8217], ["As", "4a", 0.5284, 0.5284, 0.5284], ["Se", "12b", 0.0003, 0.2285, 0.3901]]}}, "values": {"formation_energy_eV_per_atom": -0.946, "energy_above_hull_meV_per_atom": 0, "cohesive_energy_eV_per_atom": 3.03, "band_gap_eV": 2.34, "gap_is_direct": false, "least_direct_gap_eV": 2.38, "density_g_per_cm3": 3.69, "volume_Å3_per_atom": 24.45, "magnetic_order": "none", "dimensions_of_bonding": 3, "is_polar": false, "nearest_neighbours_Å": {"As–Se": 2.41, "Na–Se": 2.94}, "neighbours": {"Na1": "6 Se (3 at 3.08 and 3 at 3.21 Å), 1 Na at 3.53 Å and 3 As at 3.59 Å", "Na2": "6 Se (3 at 2.95 and 3 at 3.11 Å) [NaSe₆ octahedron, angles 74 to 106°]", "Na3": "6 Se (3 at 2.94 and 3 at 3.10 Å)", "As": "3 Se at 2.41 Å and 4 Na (1 at 3.29 and 3 at 3.59 Å)", "Se": "1 As at 2.41 Å and 6 Na at 2.94 to 3.21 Å"}, "shortest_distances_of_other_pairs_Å": {"Na–Na": 3.42}, "lowest_mixture_of_other_formulas": [{"formula": "NaAsSe2", "space_group": "Cc", "share_of_atoms": 0.571, "formation_energy_eV_per_atom": -0.642, "structure_is_by_analogy": true}, {"formula": "Na2Se", "space_group": "Fm-3m", "share_of_atoms": 0.429, "formation_energy_eV_per_atom": -1.253, "structure_is_from": "the Materials Project"}], "energy_above_that_mixture_meV_per_atom": -42}, "notes_on_the_results": {"notes": ["Through its 6 Se, Na1 shares faces with 2 Na, edges with 6 Na, and corners with 12 Na (Na–Se–Na 122 to 144°) and 6 As. Through its 6 Se, Na2 shares faces with 4 Na and 1 As, edges with 3 Na, and corners with 12 Na (Na–Se–Na 135 to 155°) and 3 As. Through its 6 Se, Na3 shares faces with 4 Na, edges with 3 Na and 3 As, and corners with 12 Na (Na–Se–Na 134 to 155°). Through its 3 Se, As shares a face with 1 Na, edges with 3 Na, and corners with 9 Na.", "The relaxed crystal is itself among the listed phases, one from the Materials Project, and the Materials Project or the COD lists a sample in its space group.", "No moments survive from a start with parallel spins.", "The band gap is indirect, from a point near k = (0.2, 0.2, 0.2) to a point near k = (0.4, 0.4, 0.4). At their nearest, the two edges' k-points lie 0.25 Å⁻¹ apart. The least direct gap lies at a point near k = (0.4, 0, 0.27). Here k is in the reciprocal axes of the conventional cell."]}, "run_times": {"relaxation_and_ground_state": ["r²SCAN+rVV10 single point, 2 runs (28 atoms): 26 s (54 k-points) and 27 s (3×3×3 k-mesh, spin-polarised) on 4 vCPUs (AMD EPYC 9R45).", "r²SCAN+rVV10 relaxation (28 atoms, 3×3×3 k-mesh, 6 steps): 82 s on 4 vCPUs (Intel Xeon Platinum 8488C).", "r²SCAN+rVV10 single point with band energies, 2 runs (28 atoms, 3×3×3 k-mesh): 18 s (bands at 33 k-points) and 22 s (bands at 41 k-points) on 16 vCPUs (AMD EPYC).", "Together these used 20 vCPU-minutes."]}}